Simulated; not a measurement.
{"formula": "TeSeO4", "space_group": "Cc", "property": "orbital make-up of the electronic states", "method": {"name": "r²SCAN, with Löwdin's projections of the states", "program": "our DFT code", "known_error": "In our tests on 61 crystals, our DFT code and VASP agreed within 0.05 eV on a centre and 1 point on a share nine times in ten, but another choice of orbitals often changes a share by 10 to 60% of itself, and typically moves a centre by 0.1 eV, or by 0.3 for an early metal's d and 0.7 for a metal's p."}, "notes": ["Our DFT code projects the states on free atoms' orbitals, made orthogonal by Löwdin's method, and our own script averages over energy, so counts and shares are approximate.", "A shell's centre is the mean energy of the middle 80% of its filled states, over all its element's atoms, and its marks are the means around their 10% and 90% points. Its count includes its share of the bonds, so a formally empty shell has one too.", "What a shell has below the lowest energy that is counted, as in the 2s bands of N, O and F, is left out, so its count can be short.", "Energies are from the valence-band top, and states are counted down to −12 eV, or −17 for Te 5s. A shell may have gaps between its marks, so its centre is a mean and needn't be a level. Weight in a distant band can pull a mark far out, and the centre too.", "The shares of the highest filled and the lowest empty state are means over any states that are degenerate with them. Those within 0.3 eV can differ, since a flatter band nearby can outweigh that state.", "The rest of the states lies in shells that aren't named, such as most elements' outer s, or in no orbital, as between the atoms.", "These states are calculated without spin–orbit coupling, which would split Se 4p and Te 5p.", "The remaining notes are on the crystal's structure and ground state.", "The gap in r²SCAN is typically 20 to 30% too narrow, by our tests.", "With spin–orbit coupling a gap in r²SCAN is usually too narrow, so it needn't be nearer the real one than the gap without."], "values": {"filled_shells": {"Te 5s": {"electrons_per_atom": 1.5, "centre_eV": -8.49, "lower_mark_eV": -12.7, "upper_mark_eV": -0.7}, "Te 5p": {"electrons_per_atom": 1.8, "centre_eV": -4.96, "lower_mark_eV": -8.1, "upper_mark_eV": -1.2}, "Se 4p": {"electrons_per_atom": 2.1, "centre_eV": -5.13, "lower_mark_eV": -7.5, "upper_mark_eV": -1.6}, "O 2p": {"electrons_per_atom": 4.8, "centre_eV": -3.12, "lower_mark_eV": -7.0, "upper_mark_eV": -1.2}}, "shares_within_0.3_eV_of_the_valence_band_top_percent": {"O 2p": 65, "Te 5s": 13, "Te 5p": 9, "Se 4p": 6, "the rest": 7}, "shares_within_0.3_eV_of_the_conduction_band_bottom_percent": {"Te 5p": 41, "Se 4p": 28, "O 2p": 9, "the rest": 22}, "shares_of_the_highest_filled_state_percent": {"O 2p": 66, "Te 5s": 13, "Te 5p": 8, "Se 4p": 6, "the rest": 7}, "shares_of_the_lowest_empty_state_percent": {"Te 5p": 42, "Se 4p": 28, "O 2p": 8, "the rest": 23}}, "structure": {"cell": {"a": 8.078, "b": 12.558, "c": 4.461, "beta": 123.4}, "sites": [["Te", "4a", 0, 0.1107, 0], ["Se", "4a", 0.0015, 0.3777, 0.2584], ["O", "4a", 0.1882, 0.3902, 0.1808], ["O", "4a", 0.3147, 0.1068, 0.3124], ["O", "4a", 0.4979, 0.4528, 0.885], ["O", "4a", 0.4988, 0.2544, 0.8238]], "relaxed_in": "r²SCAN", "starting_structure": "a measured one from the Crystallography Open Database"}, "ground_state": {"method": "r²SCAN", "program": "our DFT code", "energy_above_hull_meV_per_atom": 0, "magnetic_order": "none"}, "notes_on_the_results": {"notes": ["The remaining notes are on the crystal's structure and ground state.", "The crystal's structure is within 0.1 Å of space group Ima2.", "The crystal's relaxation began in space group P1 with 12 atoms in the primitive cell, and ended within 0.03 Å of the higher symmetry of space group Cc."]}, "run_times": {"this_property": ["Our DFT code, r²SCAN single point with density of states (12 atoms, 120 k-points, 1,170-point k-mesh for the density of states): 38 s on 16 vCPUs (AMD EPYC)."]}}